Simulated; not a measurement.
{"formula": "C10H6N2O4", "space_group": "P-1", "property": "point defect", "of": {"defect": "F on O's site", "site": ["O", "2i", 0.293, 0.4278, 0.9242]}, "method": {"name": "HSE06 supercell at one k-point, with the atoms held where r²SCAN+rVV10 left them after a search in PBEsol, and corrected for its size", "program": "VASP 6.6.1, with our DFT code for the band gap and the permittivities, and pydefect 0.10.1 for the correction"}, "notes": ["Charges from +1 to −1 were calculated, in a supercell of 88 atoms whose images lie 9.2 Å apart. There, at one mean-value k-point, away from Γ, VASP relaxed twelve defect structures with PBEsol, and then, with r²SCAN+rVV10, the best at each charge that the defect held. A relaxation stops, often at its first step in the second functional, once it is predicted to gain under 4 meV more in the first or 8 meV in the second, and that gain is counted. One that runs out of steps may have up to 50 meV left. The size correction (after Kumagai and Oba) uses a static permittivity of 2.7 to 4.7 by axis. Of three sites it is on the one that is lowest at a charge of +1, by 0.17 and 0.19 eV in PBEsol. Its other charges were started only there, and on another site its levels may differ. Of the four sites that O has, only three were calculated.", "Only the nearest neighbours are listed, so longer bonds may be left out.", "The remaining notes are on the crystal's structure and ground state.", "In a crystal of molecules, the gap in r²SCAN+rVV10 was typically 35 to 45% narrower than by G₀W₀ in our tests."], "caution": "Some of these results are doubtful; see the notes after them.", "structure": {"cell": {"a": 7.494, "b": 7.036, "c": 9.085, "alpha": 111.64, "beta": 104.01, "gamma": 91.12}, "sites": [["C", "2i", 0.0243, 0.192, 0.2433], ["C", "2i", 0.0602, 0.3358, 0.177], ["C", "2i", 0.0997, 0.2274, 0.4065], ["C", "2i", 0.1722, 0.5161, 0.2766], ["C", "2i", 0.2165, 0.4107, 0.5133], ["C", "2i", 0.2526, 0.5579, 0.4452], ["C", "2i", 0.3006, 0.468, 0.6851], ["C", "2i", 0.3696, 0.7424, 0.5438], ["C", "2i", 0.417, 0.6471, 0.7798], ["C", "2i", 0.4511, 0.7816, 0.7063], ["H", "2i", 0.0009, 0.6967, 0.952], ["H", "2i", 0.0692, 0.1127, 0.4519], ["H", "2i", 0.0653, 0.95, 0.8345], ["H", "2i", 0.2041, 0.6288, 0.2285], ["H", "2i", 0.3965, 0.8512, 0.4907], ["H", "2i", 0.4818, 0.6819, 0.908], ["O", "2i", 0.2071, 0.159, 0.6979], ["O", "2i", 0.293, 0.4278, 0.9242], ["O", "2i", 0.3349, 0.0112, 0.0551], ["O", "2i", 0.4021, 0.9061, 0.2556], ["N", "2i", 0.2648, 0.3424, 0.7747], ["N", "2i", 0.4203, 0.0322, 0.1943]], "relaxed_in": "r²SCAN+rVV10", "starting_structure": "a measured one from the Crystallography Open Database"}, "values": {"host_band_gap_eV": 2.84, "stable_charges": [1, 0], "transition_levels": [{"charges": "+1/0", "above_valence_band_eV": 0.58, "below_conduction_band_eV": 2.26}]}, "ground_state": {"method": "r²SCAN+rVV10", "program": "our DFT code", "energy_above_hull_meV_per_atom": 511, "magnetic_order": "none"}, "notes_on_the_results": {"notes": ["VASP then ran HSE06 on three of the defect's structures and on the perfect cell, with the atoms held. Those are the states that were stable in r²SCAN or might become so, and the hybrid hasn't tested any other charge. The valence-band top is the perfect cell's highest level, moved by r²SCAN's step from its k-point to the true top, and the gap of 2.8 eV is HSE06's by our DFT code.", "As the Fermi level rises through the gap, the defect's charge goes from +1 to 0. (+1/0) lies 0.58 eV above the valence-band top and 2.26 eV below the conduction-band bottom. No negative state was found to be stable in the gap (though the crossing (0/−1) lies only 0.02 eV inside the conduction band).", "Counting from the valence-band top, the study from r²SCAN+rVV10's energies, in the same gap, has (+1/0) at 0.61 eV; (0/−1) at 2.58 eV. Not all of that study's levels are settled.", "At a charge of +1, it has 1 N at 1.44 Å, where O had 1 N at 1.23 Å. At a charge of 0, with one unpaired electron and 60% of the atoms' spin on one N, one O and one C, it has 1 N at 1.49 Å, where O had 1 N at 1.23 Å.", "At a charge of +1, HSE06 leaves a force of 1.1 eV/Å, net of any in the perfect cell, on an atom, so that state might gain up to some tenths of an eV by relaxing.", "HSE06 often makes so wide a gap too narrow, by a few tenths of an eV or, in the widest, by over 2 eV, so levels may lie further from one edge or both than is given, and one just inside the true gap may be missed.", "The remaining notes are on the crystal's structure and ground state.", "The crystal's relaxation moved far from the starting structure.", "Its volume ends 10% smaller and its cell's b ends 9% shorter than in the measured structure from which it began. The calculation leaves out thermal and zero-point expansion."], "on_the_method": {"known_error": "Twenty donors' levels were 0.13 eV from measured ones on average, but the eight deeper than 0.1 eV were 0.3 off and the worst 1.2."}}, "run_times": {"this_property": ["Our DFT code, r²SCAN single point, 2 runs (44 atoms): 10 s (96 k-points) and 11 s (36 k-points) on 16 vCPUs (AMD EPYC).", "Our DFT code, r²SCAN single point with band energies, 3 runs (44 atoms): from 11 s (48 k-points, bands at 4 k-points) to 17 s (36 k-points, bands at 69 k-points) on 16 vCPUs, summing to 40 s.", "Our DFT code, HSE06 single point with band energies (44 atoms, 36 k-points, bands at 3 k-points): 4.1 min on 32 vCPUs (Intel Xeon).", "Our DFT code, r²SCAN DFPT Γ-point phonons, permittivity and Born charges with their ground state (44 atoms, 36 k-points, further k-points of its own for the field's response): 2.9 min on 16 vCPUs (Intel Xeon).", "pydefect, finite-size charge corrections, 13 runs: 2 to 3 s each on 4 vCPUs, summing to 29 s.", "Its runs, timed or not, include those on the perfect crystal, and the semilocal search for the defect's structures."]}}